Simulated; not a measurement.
{"series": "Ions by the loss of F from GeF₃₋ₙBrₙ, in the gas", "what_changes": "the number of F ligands that Br replaces, n", "about": "These values are gathered from the members' own records, and the series may have further members that aren't given here. A pair of members is compared in the methods that have both. The methods disagree on it if two put it in opposite orders, each by more than any stated margin, and it's otherwise too close to tell if one is within that margin. Signs are counted likewise. A percentage is null where the mean size is within the margin. Agreement between methods doesn't show that they're right.", "quantities": [{"quantity": "the threshold at 0 K of dissociative attachment, with the electron on what is lost, in eV", "methods_and_checks": ["A threshold is the least energy that an electron has to bring for the parts at rest, with no barrier or resonance calculated, and a negative one means that the step gives out energy. Single points in PySCF, in a triple-zeta basis with diffuse functions (quadruple zeta for CCSD(T)), on ωB97X-D3(BJ) structures, with a shared spin–orbit shift and, unless the value is vertical, zero-point energy. A member may never have been made. Each ion has the lowest form that any start reached. Other isomers weren't searched for, and may lie lower. Thresholds of attachment aren't checked against measurements."], "members": [{"member": "e⁻ + GeF3 → GeF2 + F⁻", "ωB97M-V": -0.57, "PBE0-D3(BJ)": -0.37, "r²SCAN-D4": -0.23, "B2GP-PLYP-D3(BJ)": -0.5, "CCSD(T)": -0.48}, {"member": "e⁻ + GeF2Br → GeFBr + F⁻", "ωB97M-V": -0.28, "PBE0-D3(BJ)": -0.13, "r²SCAN-D4": 0.01, "B2GP-PLYP-D3(BJ)": -0.24, "CCSD(T)": -0.22}, {"member": "e⁻ + GeFBr2 → GeBr2 + F⁻", "ωB97M-V": -0.1, "PBE0-D3(BJ)": 0.01, "r²SCAN-D4": 0.14, "B2GP-PLYP-D3(BJ)": -0.1, "CCSD(T)": -0.07}], "agreement": {"margin": 0.05, "all methods": {"on_each_member's_sign": {"agree": 1, "disagree": 1, "too_close_to_tell": 1}, "on_each_pair's_order": {"agree": 3, "disagree": 0}}, "PBE0-D3(BJ) against ωB97M-V": {"on_each_member's_sign": {"agree": 2, "disagree": 0, "too_close_to_tell": 1}, "on_each_pair's_order": {"agree": 3, "disagree": 0}, "mean_difference": 0.153, "mean_absolute_difference_as_percent_of_the_mean_size": 48.4, "mean_absolute_difference_in_changes_between_members_as_percent_of_their_mean_size": 19.1}, "r²SCAN-D4 against ωB97M-V": {"on_each_member's_sign": {"agree": 1, "disagree": 1, "too_close_to_tell": 1}, "on_each_pair's_order": {"agree": 3, "disagree": 0}, "mean_difference": 0.29, "mean_absolute_difference_as_percent_of_the_mean_size": 91.6, "mean_absolute_difference_in_changes_between_members_as_percent_of_their_mean_size": 21.3}, "B2GP-PLYP-D3(BJ) against ωB97M-V": {"on_each_member's_sign": {"agree": 3, "disagree": 0}, "on_each_pair's_order": {"agree": 3, "disagree": 0}, "mean_difference": 0.0367, "mean_absolute_difference_as_percent_of_the_mean_size": 11.6, "mean_absolute_difference_in_changes_between_members_as_percent_of_their_mean_size": 14.9}, "CCSD(T) against ωB97M-V": {"on_each_member's_sign": {"agree": 3, "disagree": 0}, "on_each_pair's_order": {"agree": 3, "disagree": 0}, "mean_difference": 0.06, "mean_absolute_difference_as_percent_of_the_mean_size": 18.9, "mean_absolute_difference_in_changes_between_members_as_percent_of_their_mean_size": 12.8}}}, {"quantity": "the threshold at 0 K of dissociative ionisation, in eV", "methods_and_checks": ["A threshold is the least energy that an electron has to bring for the parts at rest, with no barrier or resonance calculated, and a negative one means that the step gives out energy. Single points in PySCF, in a triple-zeta basis with diffuse functions (quadruple zeta for CCSD(T)), on ωB97X-D3(BJ) structures, with a shared spin–orbit shift and, unless the value is vertical, zero-point energy. A member may never have been made. Each ion has the lowest form that any start reached. Other isomers weren't searched for, and may lie lower. The check that follows covers only the members that are marked as within it. On 16 measured thresholds of dissociative ionisation (of halomethanes, three hydrides and three carbonyls), ωB97M-V is off by a mean of 0.25 eV (2.1%), which passes the limit of 3% that was set beforehand, as do its trends."], "members": [{"member": "e⁻ + GeF3 → GeF2⁺ + F + 2 e⁻", "ωB97M-V": 14.31, "PBE0-D3(BJ)": 14.27, "r²SCAN-D4": 14.42, "B2GP-PLYP-D3(BJ)": 14.36, "CCSD(T)": 14.46}, {"member": "e⁻ + GeF2Br → GeFBr⁺ + F + 2 e⁻", "ωB97M-V": 13.41, "PBE0-D3(BJ)": 13.36, "r²SCAN-D4": 13.54, "B2GP-PLYP-D3(BJ)": 13.43, "CCSD(T)": 13.52}, {"member": "e⁻ + GeFBr2 → GeBr2⁺ + F + 2 e⁻", "ωB97M-V": 12.87, "PBE0-D3(BJ)": 12.77, "r²SCAN-D4": 12.94, "B2GP-PLYP-D3(BJ)": 12.83, "CCSD(T)": 12.93}], "agreement": {"margin": 0.05, "all methods": {"on_each_member's_sign": {"agree": 3, "disagree": 0}, "on_each_pair's_order": {"agree": 3, "disagree": 0}}, "PBE0-D3(BJ) against ωB97M-V": {"on_each_member's_sign": {"agree": 3, "disagree": 0}, "on_each_pair's_order": {"agree": 3, "disagree": 0}, "mean_difference": -0.0633, "mean_absolute_difference_as_percent_of_the_mean_size": 0.5, "mean_absolute_difference_in_changes_between_members_as_percent_of_their_mean_size": 4.2}, "r²SCAN-D4 against ωB97M-V": {"on_each_member's_sign": {"agree": 3, "disagree": 0}, "on_each_pair's_order": {"agree": 3, "disagree": 0}, "mean_difference": 0.103, "mean_absolute_difference_as_percent_of_the_mean_size": 0.8, "mean_absolute_difference_in_changes_between_members_as_percent_of_their_mean_size": 4.2}, "B2GP-PLYP-D3(BJ) against ωB97M-V": {"on_each_member's_sign": {"agree": 3, "disagree": 0}, "on_each_pair's_order": {"agree": 3, "disagree": 0}, "mean_difference": 0.01, "mean_absolute_difference_as_percent_of_the_mean_size": 0.3, "mean_absolute_difference_in_changes_between_members_as_percent_of_their_mean_size": 6.2}, "CCSD(T) against ωB97M-V": {"on_each_member's_sign": {"agree": 3, "disagree": 0}, "on_each_pair's_order": {"agree": 3, "disagree": 0}, "mean_difference": 0.107, "mean_absolute_difference_as_percent_of_the_mean_size": 0.8, "mean_absolute_difference_in_changes_between_members_as_percent_of_their_mean_size": 6.2}}}, {"quantity": "the threshold at 0 K of dissociative attachment, with the electron on what remains, in eV", "methods_and_checks": ["A threshold is the least energy that an electron has to bring for the parts at rest, with no barrier or resonance calculated, and a negative one means that the step gives out energy. Single points in PySCF, in a triple-zeta basis with diffuse functions (quadruple zeta for CCSD(T)), on ωB97X-D3(BJ) structures, with a shared spin–orbit shift and, unless the value is vertical, zero-point energy. A member may never have been made. Each ion has the lowest form that any start reached. Other isomers weren't searched for, and may lie lower. Thresholds of attachment aren't checked against measurements."], "members": [{"member": "e⁻ + GeF3 → GeF2⁻ + F", "ωB97M-V": 2.06, "PBE0-D3(BJ)": 2.02, "r²SCAN-D4": 2.19, "B2GP-PLYP-D3(BJ)": 2.13, "CCSD(T)": 2.16}, {"member": "e⁻ + GeF2Br → GeFBr⁻ + F", "ωB97M-V": 1.84, "PBE0-D3(BJ)": 1.81, "r²SCAN-D4": 1.97, "B2GP-PLYP-D3(BJ)": 1.9, "CCSD(T)": 1.89}, {"member": "e⁻ + GeFBr2 → GeBr2⁻ + F", "ωB97M-V": 1.61, "PBE0-D3(BJ)": 1.58, "r²SCAN-D4": 1.74, "B2GP-PLYP-D3(BJ)": 1.65, "CCSD(T)": 1.63}], "agreement": {"margin": 0.05, "all methods": {"on_each_member's_sign": {"agree": 3, "disagree": 0}, "on_each_pair's_order": {"agree": 3, "disagree": 0}}, "PBE0-D3(BJ) against ωB97M-V": {"on_each_member's_sign": {"agree": 3, "disagree": 0}, "on_each_pair's_order": {"agree": 3, "disagree": 0}, "mean_difference": -0.0333, "mean_absolute_difference_as_percent_of_the_mean_size": 1.8, "mean_absolute_difference_in_changes_between_members_as_percent_of_their_mean_size": 2.2}, "r²SCAN-D4 against ωB97M-V": {"on_each_member's_sign": {"agree": 3, "disagree": 0}, "on_each_pair's_order": {"agree": 3, "disagree": 0}, "mean_difference": 0.13, "mean_absolute_difference_as_percent_of_the_mean_size": 7.1, "mean_absolute_difference_in_changes_between_members_as_percent_of_their_mean_size": 0.0}, "B2GP-PLYP-D3(BJ) against ωB97M-V": {"on_each_member's_sign": {"agree": 3, "disagree": 0}, "on_each_pair's_order": {"agree": 3, "disagree": 0}, "mean_difference": 0.0567, "mean_absolute_difference_as_percent_of_the_mean_size": 3.1, "mean_absolute_difference_in_changes_between_members_as_percent_of_their_mean_size": 6.7}, "CCSD(T) against ωB97M-V": {"on_each_member's_sign": {"agree": 3, "disagree": 0}, "on_each_pair's_order": {"agree": 3, "disagree": 0}, "mean_difference": 0.0567, "mean_absolute_difference_as_percent_of_the_mean_size": 3.1, "mean_absolute_difference_in_changes_between_members_as_percent_of_their_mean_size": 17.8}}}]}